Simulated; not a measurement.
{"formula": "GdYCu2O2Te2", "space_group": "P4mm", "property": "magnetocrystalline anisotropy and orbital moments", "method": {"name": "r²SCAN with spin–orbit coupling, in the projected form, by second variation, and then self-consistently", "program": "dft", "known_error": "On insulators of Gd and Eu in our tests, the results that passed our checks missed the measured anisotropy by up to 0.4 meV for each such atom. r²SCAN has no unique form for spins that can tilt. On 60 random magnets with small cells, in the DFT code but with older PAW data and coarser k-meshes, the spin–orbit part in its multicollinear form, which we trust less, differed from the projected form's by a median of 21%, and had the other sign for 6."}, "notes": ["In the calculated order, spins are opposed in all of the Gd–Gd pairs at 4.00 Å and in none at 5.66 Å. The real crystal's pattern can be another.", "A half-filled f shell has next to no orbital moment, so its own anisotropy is small. In our tests on gadolinium and on compounds of it and of europium, the results that passed our checks missed the measured anisotropy by up to 0.4 meV for each such atom in insulators, in r²SCAN, and by up to 1.8 in metals, in PBEsol.", "The anisotropy is for 0 K, and includes the dipolar energy. We haven't tested the orbital moments against measurements.", "The remaining notes are on the crystal's structure and ground state.", "The gap in r²SCAN is typically 20 to 30% too narrow, by our tests.", "With spin–orbit coupling a gap in r²SCAN is usually too narrow, so it needn't be nearer the real one than the gap without.", "r²SCAN can choose the wrong magnetic order, or give one to a crystal that really has none."], "caution": "Some of these results are doubtful; see the notes after them.", "structure": {"cell": {"a": 4.002, "c": 9.385}, "sites": [["Gd", "1a", 0, 0, 0], ["Y", "1b", 0.5, 0.5, 0.2319], ["Cu", "2c", 0.5, 0, 0.6176], ["O", "2c", 0.5, 0, 0.1196], ["Te", "1a", 0, 0, 0.4328], ["Te", "1b", 0.5, 0.5, 0.802]], "relaxed_in": "r²SCAN", "starting_structure": "a calculated one from the Open Quantum Materials Database"}, "values": {"anisotropy_constant_MJ_per_m3": 0.14, "anisotropy_energy_meV_per_magnetic_atom": 0.13, "easy_axis": "c", "direction_is_clear_of_the_known_error": false, "orbital_moments_μB": {"spins along c": {"Gd": 0.021}, "spins along a": {"Gd": 0.019}}}, "ground_state": {"method": "r²SCAN", "program": "dft", "energy_above_hull_meV_per_atom": 39, "magnetic_order": "antiferromagnetic"}, "notes_on_the_results": {"notes": ["Spin–orbit coupling is added to the collinear state by second variation, and then self-consistently. In r²SCAN the spin moments within atomic spheres are Gd ±6.85 μB. Without spin–orbit coupling, and on a rough k-mesh, the gap is about 1.6 eV. With the coupling, the narrowest in the self-consistent runs is 1.30 eV.", "The easy axis comes out as c. Spins at right angles to it, along a, cost 0.131 meV per magnetic atom more, so K = 0.140 MJ/m³, to within about 0.002 from the k-points and their smearing. K is less than semilocal functionals can miss by for half-filled f shells, so which direction is easier isn't settled.", "In meV per magnetic atom, the energy along a less that along c is made of +0.053 from spin–orbit coupling in second variation, −0.002 from making it self-consistent and +0.080 from the dipolar fields between the atoms (without a sample's shape). Half the change in each element's spin–orbit energy is Gd +0.005, Y +0.005, Cu −0.001, O +0.007, Te +0.008. That splits what two elements cause together equally between them, and would add up to the first part if second order were exact. Here the shares add up to +0.023, which is far from it, so they are at best a rough guide to which element causes the anisotropy.", "Orbital moments are means over a site's atoms, projected on orthogonalised (Löwdin) atomic orbitals, in second variation, and positive where parallel to the atom's spin.", "The dipolar part is summed over the spin density of the run without spin–orbit coupling. It leaves out each atom's field on itself, taking an atom to be all the points that lie nearest to it. With touching spheres as the atoms, it would be +0.082 meV per magnetic atom, in place of +0.080.", "In its projected form, r²SCAN sees the spin density only along the direction that is being tested, so a tilt of the spins away from that direction has no exchange field.", "The finest k-mesh has 256 points, with a smearing of 0.05 eV. The directions are compared by their free energies at that smearing. The PAW data and the cutoff, of 594 eV, are the defaults of the DFT code."]}, "run_times": {"this_property": ["r²SCAN single point (16 atoms, 32 k-points, spin-polarised): 10 s on 16 vCPUs (Intel Xeon).", "NumPy and SciPy, dipolar sum over the spin density: 5 s on 16 vCPUs (Intel Xeon).", "r²SCAN single point with force-theorem magnetic anisotropy, continued from the converged state, 2 runs (16 atoms, 32 k-points, spin-polarised): 22 s and 61 s (256-point k-mesh for the non-self-consistent bands) on 16 vCPUs (Intel Xeon).", "r²SCAN+SOC single point, 2 runs (16 atoms, 256 k-points, non-collinear): 73 to 91 s each on 16 vCPUs (Intel Xeon).", "Together these used 70 vCPU-minutes."]}}